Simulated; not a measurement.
{"formula": "Zr2TiIr2", "space_group": "Immm", "property": "Bader charges", "method": {"name": "r²SCAN, with Bader's analysis of the density", "program": "our DFT code", "known_error": "In our tests on over 100 crystals, our DFT code's and VASP's mean charges of an element differed by 0.01 e in the median, and by about 0.3 e at most, in perchlorates, where our DFT code's match a calculation with all the electrons."}, "notes": ["A Bader charge is not an oxidation state: in a salt it's usually smaller, and in an alloy it also counts how the atoms share the space.", "Our own script averages the atoms' charges, and gives any maximum of the density on a bond between two like atoms of a non-metal or metalloid to those atoms.", "Electrons between the atoms, as in an electride, count as an atom's unless the density has a maximum there.", "The values leave out spin–orbit coupling."], "structure": {"cell": {"a": 4.058, "b": 5.615, "c": 8.15}, "sites": [["Zr", "4i", 0, 0, 0.2981], ["Ti", "2b", 0, 0.5, 0.5], ["Ir", "4g", 0, 0.2632, 0]], "relaxed_in": "r²SCAN", "starting_structure": "a calculated one from the Alexandria database"}, "values": {"mean_charges_e": {"Zr": 1.6, "Ti": 1.16, "Ir": -2.18}, "mean_basin_volumes_Å3": {"Zr": 14.6, "Ti": 11.8, "Ir": 25.9}}, "ground_state": {"method": "r²SCAN", "program": "our DFT code", "energy_above_hull_meV_per_atom": 64, "magnetic_order": "none"}, "run_times": {"this_property": ["Our DFT code, r²SCAN single point with Bader charges (5 atoms, 864 k-points): 16 s on 4 vCPUs (AMD EPYC)."]}}